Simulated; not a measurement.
{"formula": "ErOs2Si2", "space_group": "I4/mmm", "property": "phonon-limited electrical resistivity", "method": {"name": "Harmonic phonons and their coupling to the electrons by linear response in r²SCAN, without spin–orbit coupling, and then the Boltzmann equation, whose result our own script scales to the converged plasma energy", "program": "our DFT code", "known_error": "In our tests it gave 0.35 to 1.6 times the measured resistivities of 37 compounds, and typically 0.85 times, but no crystal in those tests has 4f moments."}, "notes": ["The mesh of phonons stands for a supercell 12 Å wide. The electrons' smearing of 0.4 eV, with which the phonons were calculated, can hide a weak charge-density wave. For the sums over the Fermi surface, the phonons and their coupling were interpolated onto a much denser mesh.", "The resistivity that is given without an axis is the inverse of the conductivity's mean over directions, the mean free path is a mean too, and the plasma energy a root mean square.", "The 4f moments of Er, which would scatter the carriers too, are left out. Spin–orbit coupling is left out, which may matter with Os.", "In our tests on 20 superconductors, λ in r²SCAN was typically 1.5 times the value inferred from experiment.", "The remaining notes are on the crystal's structure and ground state.", "Er is calculated as trivalent, with its 4f electrons held in the core, so their moment and levels are left out. Its PAW file is pslibrary's, regenerated with an added f projector that was set by agreement with VASP.", "The ground state's values with spin–orbit coupling are our DFT code's without it, plus the changes that VASP finds in r²SCAN, since our DFT code can't add it with our PAW files that hold 4f electrons in the core."], "caution": "Some of these results are doubtful; see the notes after them.", "structure": {"cell": {"a": 4.151, "c": 9.541}, "sites": [["Er", "2a", 0, 0, 0], ["Os", "4d", 0, 0.5, 0.25], ["Si", "4e", 0, 0, 0.3718]], "relaxed_in": "r²SCAN", "starting_structure": "a measured one from the Crystallography Open Database"}, "values": {"resistivity_300K_microohm_cm": 18, "resistivity_by_axis_300K_microohm_cm": {"a": 21, "c": 15}, "resistivity_rise_300K_percent_per_K": 0.37, "resistivity_77K_microohm_cm": 3.1, "resistivity_of_8nm_wire_along_best_of_three_axes_300K_microohm_cm": 24, "current_weighted_mean_free_path_300K_nm": 6.9, "drude_lifetime_300K_fs": 11, "electronic_thermal_conductivity_by_wiedemann_franz_300K_W_per_m_K": 40, "plasma_energy_eV": 4.8, "plasma_energy_by_axis_eV": {"a": 4.5, "c": 5.5}, "root_mean_square_fermi_speed_1e6_m_per_s": 0.54, "states_of_both_spins_at_fermi_level_per_eV_per_atom": 0.5, "electron_phonon_coupling_lambda": 0.36, "transport_electron_phonon_coupling": 0.39, "phonon_energy_below_which_half_of_the_transport_coupling_lies_meV": 13, "phonon_energy_below_which_half_of_the_resistivity_at_77K_lies_meV": 12}, "ground_state": {"method": "r²SCAN", "program": "our DFT code", "energy_above_hull_meV_per_atom": 0, "magnetic_order_without_4f_moments": "none"}, "notes_on_the_results": {"notes": ["In μΩ cm, the resistivity is 1207 times the transport coupling, λ_tr, over the square of the plasma energy in eV, times 0.94 for how fully 300 K excites the phonons, and times 0.97 for the rest: the current favours the states that scatter least, and the bands change within kT of the Fermi level. The rise with temperature and the value at 77 K are by Ziman's formula, which at 77 K lay 10 to 80% above the full Boltzmann equation in our tests.", "The wire is a square one along c, the best of three directions at right angles, whose walls scatter every electron diffusely. Wires in other directions may differ: in our two tests on cubic metals, they gave up to 7% more in NiAl, and about twice as much in ReO₃.", "The mean free path isn't scaled to the converged plasma energy, and its convergence with the mesh for the Fermi surface wasn't checked. With an eighth of the points on the mesh for the Fermi surface, the resistivity comes out within 1%, and the wire's differs by under 1%. The full mesh's density of states is within 3% of the converged one. The phonons' own mesh wasn't refined. At q = (0.5, 0, 0.5) in the reciprocal axes of the cell that is given, where a distortion would double the primitive cell, the phonons are merely interpolated, so an instability there could be missed."]}, "run_times": {"this_property": ["Our DFT code, r²SCAN single point, 2 runs (5 atoms): 6 s (128 k-points) and 9 s (1,152 k-points) on 4 vCPUs (AMD EPYC).", "Our DFT code, r²SCAN relaxation (5 atoms, 512 k-points, 3 steps): 10 s on 4 vCPUs (AMD EPYC).", "Our DFT code, r²SCAN DFPT electron–phonon coupling with its ground state, Boltzmann resistivity and Eliashberg equations (5 atoms, 432 k-points, 16-point q-mesh, 16,000-point fine k- and q-mesh): 42 min on 16 vCPUs (AMD EPYC).", "Together these used 11 vCPU-hours."]}}